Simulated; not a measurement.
{"formula": "La3Mo4O16F", "space_group": "P-1", "property": "point defect", "of": {"defect": "F on O's site", "site": ["O", "2i", 0.4505, 0.8272, 0.0001]}, "method": {"name": "HSE06 supercell at one k-point, with the atoms held where r²SCAN left them after a search in PBEsol, and corrected for its size", "program": "VASP 6.6.1, with our DFT code for the band gap and the permittivities, and pydefect 0.10.1 for the correction"}, "notes": ["Charges from +1 to −1 were calculated, in a supercell of 96 atoms whose images lie 9.4 Å apart. There, at one mean-value k-point, away from Γ, VASP relaxed 14 defect structures with PBEsol, and then, with r²SCAN, the best at each charge that the defect held. A relaxation stops, often at its first step in the second functional, once it is predicted to gain under 4 meV more in the first or 8 meV in the second, and that gain is counted. One that runs out of steps may have up to 50 meV left. The size correction (after Kumagai and Oba) uses a static permittivity of 11.8 to 14.1 by axis. Of three sites it is on the one that is lowest at a charge of +1, by 0.39 and 0.44 eV in PBEsol. Its other charges were started only there, and on another site its levels may differ. Of the 16 sites that O has, only three were calculated.", "Only the nearest neighbours are listed, so longer bonds may be left out.", "The remaining notes are on the crystal's structure and ground state.", "In a wide-gap oxide of Ti, V, Nb, Ta, Mo or W, the gap in r²SCAN is typically 0 to 15% below the measured edge of absorption, by our tests."], "caution": "Some of these results are doubtful; see the notes after them.", "structure": {"cell": {"a": 7.255, "b": 7.461, "c": 14.74, "alpha": 102.36, "beta": 101.33, "gamma": 100.24}, "sites": [["La", "2i", 0.1085, 0.1643, 0.2389], ["La", "2i", 0.2162, 0.7206, 0.3774], ["La", "2i", 0.2797, 0.6555, 0.1052], ["Mo", "2i", 0.1603, 0.4255, 0.8309], ["Mo", "2i", 0.2286, 0.2598, 0.4883], ["Mo", "2i", 0.3089, 0.0918, 0.015], ["Mo", "2i", 0.4003, 0.9246, 0.6715], ["O", "2i", 0.0291, 0.7859, 0.2139], ["O", "2i", 0.0697, 0.2275, 0.5616], ["O", "2i", 0.0915, 0.5448, 0.9321], ["O", "2i", 0.1249, 0.543, 0.7412], ["O", "2i", 0.1429, 0.9613, 0.9081], ["O", "2i", 0.164, 0.4168, 0.4186], ["O", "2i", 0.191, 0.9176, 0.7151], ["O", "2i", 0.2086, 0.0572, 0.3921], ["O", "2i", 0.24, 0.3051, 0.0436], ["O", "2i", 0.2631, 0.9957, 0.1141], ["O", "2i", 0.3346, 0.8928, 0.5466], ["O", "2i", 0.3951, 0.388, 0.8611], ["O", "2i", 0.4349, 0.8498, 0.2765], ["O", "2i", 0.4505, 0.8272, 0.0001], ["O", "2i", 0.4635, 0.3375, 0.5595], ["O", "2i", 0.4752, 0.2444, 0.3], ["F", "2i", 0.2317, 0.4854, 0.2309]], "relaxed_in": "r²SCAN", "starting_structure": "a calculated one from the Materials Project"}, "values": {"host_band_gap_eV": 5.09, "stable_charges": [1, 0, -1], "transition_levels": [{"charges": "+1/0", "above_valence_band_eV": 3.9, "below_conduction_band_eV": 1.19}, {"charges": "0/-1", "above_valence_band_eV": 4.94, "below_conduction_band_eV": 0.15}]}, "ground_state": {"method": "r²SCAN", "program": "our DFT code", "energy_above_hull_meV_per_atom": 8, "magnetic_order": "none"}, "notes_on_the_results": {"notes": ["VASP then ran HSE06 on three of the defect's structures and on the perfect cell, with the atoms held. Those are the states that were stable in r²SCAN or might become so, and the hybrid hasn't tested any other charge. The valence-band top is the perfect cell's highest level, moved by r²SCAN's step from its k-point to the true top, and the gap of 5.1 eV is HSE06's by our DFT code.", "As the Fermi level rises through the gap, the defect's charge goes from +1 to 0, then −1. (+1/0) lies 3.90 eV above the valence-band top and 1.19 eV below the conduction-band bottom. (0/−1) lies 4.94 eV above the valence-band top and 0.15 eV below the conduction-band bottom.", "Counting from the valence-band top, the study from r²SCAN's energies, in the same gap, has (+1/0) at 4.00 eV; (0/−1) at 4.65 eV.", "At a charge of +1, it has 2 Mo at 2.01 to 2.57 Å and 1 La at 2.62 Å, where O had 2 Mo at 1.81 to 2.37 Å and 1 La at 2.57 Å. At a charge of 0, with one unpaired electron and 80% of the atoms' spin on one Mo, it has 1 Mo at 2.04 Å and 1 La at 2.55 Å, where O had 2 Mo at 1.81 to 2.37 Å and 1 La at 2.57 Å (of which 1 Mo is now 2.67 Å away), and lies 0.3 Å off the site. At a charge of −1, it has 2 Mo at 2.12 to 2.54 Å, 1 O at 2.54 Å and 1 La at 2.62 Å, where O had 2 Mo at 1.81 to 2.37 Å and 1 La at 2.57 Å, and lies 0.6 Å off the site, and one O atom has moved 0.8 Å off its site.", "At a charge of +1, HSE06 leaves a force of 0.7 eV/Å, net of any in the perfect cell, on an atom, so that state might gain up to some tenths of an eV by relaxing.", "In the study in r²SCAN, the last electron at a charge of −1 is bound hardly more deeply, if at all, than one that traps itself in the perfect crystal, which gains 1.06 eV with its self-interaction avoided. So it may belong or pass to the host, and that charge may not be stable. In such a compound of Mo, HSE06's gap may be too wide as well as too narrow, and the levels' depths err with it."], "on_the_method": {"known_error": "This sort of defect wasn't checked systematically, but donors' levels deeper than 0.1 eV were 0.3 eV from measured ones on average, and anion vacancies' 0.5 eV."}}, "run_times": {"this_property": ["Our DFT code, r²SCAN single point (48 atoms, 18 k-points): 17 s on 16 vCPUs (AMD EPYC).", "Our DFT code, HSE06 single point with band energies (48 atoms, 8 k-points, bands at 5 k-points): 8.1 min on 32 vCPUs (AMD EPYC).", "Our DFT code, r²SCAN single point with band energies (48 atoms, 32 k-points, bands at 4 k-points): 11 s on 16 vCPUs (AMD EPYC).", "Our DFT code, r²SCAN DFPT Γ-point phonons, permittivity and Born charges with their ground state (48 atoms, 18 k-points, further k-points of its own for the field's response): 5.0 min on 16 vCPUs (AMD EPYC).", "pydefect, finite-size charge corrections, 15 runs: 2 to 3 s each on 4 vCPUs, summing to 35 s.", "Its runs, timed or not, include those on the perfect crystal, and the semilocal search for the defect's structures."]}}